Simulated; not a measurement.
{"material": "A free film of polar orthorhombic (Pca2₁) Hf0.5Zr0.5O2 with (111) faces, 5 layers of cations thick, at its crystal's own lattice, with 1 × (NH3 taken up) on each face of the cell", "series": ["A free film of polar orthorhombic (Pca2₁) Hf0.5Zr0.5O2 with (111) faces, 5 layers of cations thick, at its crystal's own lattice, with both faces ended alike. What changes is the ending.", "A free film of a compound in the phase polar orthorhombic (Pca2₁) with (111) faces, 5 layers of cations thick, at its crystal's own lattice, with 1 × (NH3 taken up) on each face of the cell. What changes is the compound.", "A free film of Hf0.5Zr0.5O2 with faces that come from the fluorite cube's {111}, 5 layers of cations thick, at its crystal's own lattice, with 1 × (NH3 taken up) on each face of the cell. What changes is the phase and its face.", "A free film of polar orthorhombic (Pca2₁) Hf0.5Zr0.5O2 with (111) faces, 5 layers of cations thick, at its crystal's own lattice, with n × (NH3 taken up) on each face of the cell. What changes is the number n."], "method": "Plane-wave PAW DFT in VASP 6.6.1, with static nuclei and a 600 eV cutoff, on a neutral periodic film of Zr10Hf10O40H6N2 with 14 Å of vacuum and a dipole correction. It was cut from the crystal's r²SCAN+rVV10 structure (indexed on a cell of 5.248, 5.039 and 5.061 Å at 90.0°, 90.2° and 90.0°), with a face of 7.142 × 7.275 Å at 60.9°. Hf and Zr fill alternate planes, which cross the film. Energies are on a 1×2 k-mesh that is shifted off Γ. Levels are on a 2×2 one with Γ, which can miss a band's edge, and so are HSE06's energies, as differences from r²SCAN+rVV10's. One-shot HSE06 is HSE06's energy and levels on r²SCAN+rVV10's orbitals, without self-consistency. There is no vibrational energy, substrate or electrode. The learned potential PET-MAD, with an electrostatic term of ours, relaxed 986 arrangements of a face on 1 cut of the crystal, with the inside held, and then 46 whole films. With its steps, r²SCAN+rVV10 relaxed 3 structures, and this is the lowest that keeps the phase. The others ended +0.07 and +0.31 eV from it. No larger cell was searched, and no other phase unless the film fell into it. Every atom was free, with no symmetry. The other functionals' values are single points on that structure and on its crystal's. By our own marks, a film keeps its phase if at most a twentieth of its middle layers' bonds break, as few are new, and as vectors they lie within 0.35 Å of the crystal's on average. A bond that moves by over 1.2 Å counts as broken.", "known_errors": ["r²SCAN+rVV10's adsorption energies of water, with no vibrations, against 10 heats measured on oxides' powders: 39% off on average (our mark is 25%), and 10 are too large in size; the changes between them are 59% off (mark 50%), and 26 of 33 go the right way. This missed our marks.", "r²SCAN+rVV10's adsorption energies of water and ammonia, with no vibrations, against 6 from thermal desorption off single faces of TiO2 and MgO: 24% off on average (our mark is 25%), and 5 are too large in size; the changes between them are 40% off (mark 50%), and 6 of 6 go the right way. This met our marks.", "r²SCAN+rVV10's surface energies with water, against 7 measured on powders: 62% off on average (our mark is 25%), and 0 are too large in size; the changes between them are 92% off (mark 50%), and 13 of 17 go the right way. This missed our marks.", "The crystals' ionisation energies in HSE06, one-shot or self-consistent, against 9 from photoemission on oxides and GaN: 7% off on average (our mark is 10%), and 3 are too large in size; the changes between them are 71% off (mark 50%), and 24 of 27 go the right way. This missed our marks.", "A search with twice the effort, from another seed, found a lower form, by over 0.02 J/m², in 3 of 34 films with an ending or moved ions that keep their phase. The largest gain was 0.09 J/m², or 8% of their mean surface energy.", "The records give the forms so found, but a film with no such start may have missed as much.", "With hydrogen on the faces, the levels depend on which of several nearly tied arrangements is lowest. In 33 of our first 94 watered films with several forms, those within 0.1 eV of each other differed by over 0.5 eV in the vacuum's step, and by up to 1.9 eV, or 30% of an ionisation energy.", "In PBEsol, Quantum ESPRESSO's energies for each area differ from VASP's by 1.1% on average, in 82 of our bare films.", "On average over the 306 of our bare Hf0.5Zr0.5O2 films that had both, one-shot HSE06 differs from self-consistent HSE06 by 0.2% in the energy for each area, +0.05 eV (+0.6%) in the ionisation energy and +0.13 eV (+2.4%) in the gap."], "doubts": ["Some of these results are doubtful; see the notes after them."], "thickness_at_the_crystal's_density_nm": 1.47, "r²SCAN+rVV10_phase": "Of the 53 bonds that its middle has as cut, it has broken 0, and it has made 0 new. As vectors they lie 0.11 Å from the crystal's. The coordination there is 6.6. So it keeps its phase.", "energies": {"about": "The film's energy over that of its crystal and the gases, for the area of its two faces, so it's their mean. The cell takes up 2 NH3, as free molecules at 0 K.", "excess_energy_J_per_m2": {"r²SCAN+rVV10": 1.14, "r²SCAN": 0.948, "PBEsol": 0.867, "LDA": 0.975, "one-shot HSE06": 0.874, "spread_as_percent_of_the_main_value": 24}, "the_compound's_usual_phase": "monoclinic (P2₁/c)", "the_film's_energy_over_that_phase's_crystal_and_the_gases_meV_per_cation": {"r²SCAN+rVV10": 361.6, "r²SCAN": 323.1, "PBEsol": 300.9, "LDA": 319.6, "one-shot HSE06": 313.7}, "its_own_crystal's_part_of_that_meV_per_cation": {"r²SCAN+rVV10": 38.7, "r²SCAN": 54.6, "PBEsol": 55.2, "LDA": 43.3, "one-shot HSE06": 66.1}, "coverage": "2.20 × (NH3 taken up) per nm²", "energy_of_the_change_from_the_bare_film_eV": {"for": "each (NH3 taken up)", "r²SCAN+rVV10": -1.48, "r²SCAN": -1.32, "PBEsol": -1.369, "LDA": -1.742, "one-shot HSE06": -1.193, "methods_agree_on_the_sign": "yes"}}, "r²SCAN+rVV10_stress": {"about": "The film's stress beyond its crystal's, as the mean of its two faces. It's positive where a face would shrink, and x is along the cell's first axis.", "excess_stress_N_per_m": {"xx": 2.05, "yy": 1.47, "xy": 0.45}}, "r²SCAN+rVV10_polarisation": {"the_crystal's_bound_charge_by_formal_charges": "0.87 e on each face of the cell (31 μC/cm²), positive on the bottom", "cations'_mean_shift_against_the_anions_along_x_y_and_the_normal_A": {"in_the_crystal": [0.204, -0.127, -0.16], "in_the_film's_middle": [0.189, -0.109, -0.056]}, "about_that_shift": "The film's is the crystal's, plus the mean change in each middle cation's offset from the centre of the 8 anions that are its nearest in the unstrained crystal. ", "that_shift_in_the_middle_along_the_crystal's_as_percent_of_it": 74}, "levels_eV": {"the_top's_vacuum_over_the_bottom's": {"r²SCAN+rVV10": 1.54, "r²SCAN": 1.55, "PBEsol": 1.39, "LDA": 1.4}, "about_the_edges": "Against the vacuum beside each face. The film's own edges are its last filled and first empty levels, wherever in the film they lie. The crystal's edges are those of the bulk, placed by the mean potential at the middle layers' cations, so they leave out surface states and confinement.", "the_film's_own_edges": {"r²SCAN+rVV10": {"top": {"ionisation_energy": 5.81, "electron_affinity": 2.83}, "bottom": {"ionisation_energy": 4.27, "electron_affinity": 1.29}, "gap": 2.98}, "one-shot HSE06": {"top": {"ionisation_energy": 6.56, "electron_affinity": 2.38}, "bottom": {"ionisation_energy": 5.02, "electron_affinity": 0.84}, "gap": 4.18}}, "the_crystal's_edges": {"r²SCAN+rVV10": {"top": {"ionisation_energy": 6.84, "electron_affinity": 2.29}, "bottom": {"ionisation_energy": 5.3, "electron_affinity": 0.75}, "gap": 4.55}, "one-shot HSE06": {"top": {"ionisation_energy": 7.59, "electron_affinity": 1.81}, "bottom": {"ionisation_energy": 6.05, "electron_affinity": 0.27}, "gap": 5.78}}, "change_in_the_crystal's_ionisation_energy_from_the_bare_film_as_the_faces'_mean": {"r²SCAN+rVV10": -1.24, "one-shot HSE06": -1.24, "methods_agree_on_the_sign": "yes"}}, "r²SCAN+rVV10_structure": {"about": "Coordinations are Hoppe's effective ones, with their weighted bond lengths. An anion's charge is Bader's, with its hydrogens'. A face's anions are those down to 1.2 Å under its outer layer of cations.", "space_group_within_0.05_A": "P1", "its_cut_leaves_two_like_faces": false, "the_crystal": {"coordination": 6.8, "bond_A": 2.139, "bader_charge_e": 2.67, "anions": ["4 O on 3 cations at 2.11 Å, -1.33 e", "4 O on 4 cations at 2.18 Å, -1.35 e"]}, "layers_of_cations_from_the_top": {"coordination": [6.0, 6.6, 6.6, 6.7, 5.8], "bond_A": [2.13, 2.132, 2.13, 2.131, 2.114], "bader_charge_e": [2.64, 2.68, 2.67, 2.67, 2.63]}, "spacings_between_them_A": [2.958, 2.968, 2.97, 2.911], "their_changes_from_the_crystal's_percent": [0.3, 0.6, 0.7, -1.3], "each_face's_anions_and_any_foreign_ones_inside": {"top": ["1 NH3 on 1 cation at 2.33 Å, +0.08 e", "2 O on 2 cations at 2.01 Å, -1.28 e", "4 O on 3 cations at 2.14 Å, -1.33 e", "2 O on 4 cations at 2.20 Å, -1.34 e"], "bottom": ["1 NH3 on 1 cation at 2.32 Å, +0.07 e", "2 O on 2 cations at 2.05 Å, -1.31 e", "4 O on 3 cations at 2.13 Å, -1.33 e", "2 O on 4 cations at 2.18 Å, -1.35 e"]}, "cell_A": [[7.142, 0.0, 0.0], [3.541, 6.355, 0.0], [0.0, 0.0, 31.3]], "fractional_positions": {"H": "0.3520 0.6085 0.7768; 0.5845 0.3876 0.7730; 0.3606 0.3924 0.7555; 0.3633 0.8583 0.2449; 0.5475 0.6187 0.2288; 0.5946 0.8189 0.2232", "N": "0.4405 0.4785 0.7589; 0.5259 0.7547 0.2421", "O": "0.2508 0.2713 0.7225; 0.7404 0.9691 0.7155; 0.3054 0.8675 0.7086; 0.8106 0.3253 0.7075; 0.1345 0.6522 0.6872; 0.6721 0.6779 0.6678; 0.5179 0.2754 0.6544; 0.1242 0.1791 0.6534; 0.9278 0.9587 0.6284; 0.4007 0.6498 0.6188; 0.9865 0.5419 0.6152; 0.4745 0.9964 0.6130; 0.8002 0.3411 0.5901; 0.3319 0.3582 0.5709; 0.7875 0.8690 0.5624; 0.1798 0.9515 0.5585; 0.5892 0.6469 0.5335; 0.0599 0.3343 0.5227; 0.6440 0.2293 0.5196; 0.1345 0.6770 0.5185; 0.4584 0.0253 0.4964; 0.9923 0.0383 0.4773; 0.4422 0.5527 0.4663; 0.8419 0.6398 0.4632; 0.2470 0.3300 0.4382; 0.7180 0.0193 0.4295; 0.3074 0.9072 0.4259; 0.7917 0.3645 0.4239; 0.1177 0.7128 0.3950; 0.6544 0.7191 0.3812; 0.1049 0.2295 0.3728; 0.4859 0.3238 0.3686; 0.8837 0.0393 0.3481; 0.3903 0.6857 0.3317; 0.9695 0.5774 0.3308; 0.4507 0.0352 0.3306; 0.7682 0.3935 0.2967; 0.7720 0.9134 0.2814; 0.3113 0.3644 0.2803; 0.1311 0.0019 0.2775", "Hf": "0.9851 0.9939 0.6901; 0.9988 0.4574 0.6848; 0.6611 0.6794 0.5981; 0.6461 0.1692 0.5953; 0.3234 0.3601 0.5014; 0.3113 0.8468 0.4991; 0.9814 0.0476 0.4097; 0.9729 0.5286 0.4036; 0.6519 0.7199 0.3116; 0.6076 0.2187 0.3082", "Zr": "0.4771 0.5452 0.6874; 0.4663 0.0313 0.6869; 0.1447 0.2137 0.5896; 0.1322 0.7057 0.5882; 0.7992 0.9002 0.4972; 0.7876 0.3957 0.4942; 0.4625 0.5825 0.4002; 0.4519 0.0721 0.3988; 0.0821 0.7898 0.3136; 0.1234 0.2494 0.3068"}}, "notes_on_the_results": {"doubts": ["By formal charges, the crystal's polarisation and any moved ions leave over 11 μC/cm² on each face. So its energy and stress include those of the field and the changed polarisation throughout it, and aren't its faces' own."]}, "run_times": ["a crystal's r²SCAN+rVV10 relaxation in VASP, with steps from PET-MAD, 2 runs (12 atoms): 255 to 281 s each on 16 vCPUs (AMD EPYC, Intel Xeon).", "a search of the faces with the learned potential PET-MAD, 5 runs (60 to 68 atoms): 336 to 693 s each on 16 vCPUs (AMD EPYC, Intel Xeon).", "a film's r²SCAN+rVV10 relaxation in VASP, with steps from PET-MAD, 6 runs (60 to 68 atoms): 711 to 1,011 s each on 16 vCPUs (AMD EPYC).", "relaxations with the learned potential PET-MAD, 2 runs (60 to 68 atoms): 69 to 122 s each on 8 vCPUs (Intel Xeon).", "a film's single points in VASP, in r²SCAN+rVV10, r²SCAN, PBEsol and the LDA, with Bader's charges by critic2, 2 runs (60 to 68 atoms): 1,011 to 1,193 s each on 16 vCPUs (AMD EPYC, Intel Xeon).", "a film's one-shot HSE06 single point in VASP, after one in r²SCAN+rVV10 (68 atoms): 876 s on 32 vCPUs (AMD EPYC).", "a crystal's single points in VASP, in r²SCAN+rVV10, r²SCAN, PBEsol and the LDA, with Bader's charges by critic2 (12 atoms): 248 s on 8 vCPUs (AMD EPYC).", "a crystal's one-shot HSE06 single point in VASP, after one in r²SCAN+rVV10, 3 runs (12 atoms): 174 to 248 s each on 8 vCPUs (AMD EPYC).", "a crystal's single points in VASP, in r²SCAN+rVV10, r²SCAN, PBEsol and the LDA, with Bader's charges by critic2, 2 runs (12 atoms): 169 to 322 s each on 16 vCPUs (AMD EPYC).", "a film's one-shot HSE06 single point in VASP, after one in r²SCAN+rVV10 (60 atoms): 1,183 s on 16 vCPUs (Intel Xeon).", "a molecule's r²SCAN+rVV10 relaxation in VASP, and its single points in the other functionals (4 atoms): 344 s on 16 vCPUs (Intel Xeon)."]}